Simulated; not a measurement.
{"formula": "Pt3In7", "space_group": "Im-3m", "property": "lattice thermal conductivity", "of": {"temperature_K": 600}, "method": {"name": "the phonons' Boltzmann equation with three-phonon, four-phonon and isotope scattering but none by electrons, and wave-like tunnelling between branches, on forces from r²SCAN", "program": "The DFT code, phono3py 4.13 and FourPhonon 1.3, with our own scripts for the force constants", "known_error": "In our tests near 300 K, some in PBEsol, crystals that were too anharmonic for this method or had imaginary modes came out at 0.3 to 4 times the measured value."}, "notes": ["In r²SCAN the crystal has no gap, or one of under 0.1 eV. Heat that electrons carry, which is most of a good metal's, is left out, and so is their scattering of phonons. In our test, InAs, InSb and black phosphorus, whose calculated gaps are under 0.1 eV, came within 13% of their measured conductivities. Cu, TiC and θ-TaN came within 15% of the lattice's part in published calculations that have that scattering, but W was 4 times as high. Al was about 2 to 3.5 times as high as published even without it. TiN, HfN, TaC and NbC, which were checked for their high values, were 4 to 9 times as high as published lattice parts.", "The supercells' electrons are smeared by 0.2 eV, which weakens any anomaly that comes from the Fermi surface.", "Wavevectors q are in the reciprocal axes of the conventional cell.", "The values leave out spin–orbit coupling."], "caution": "Some of these results are doubtful; see the notes after them.", "structure": {"cell": {"a": 9.506}, "sites": [["Pt", "12e", 0.3455, 0, 0], ["In", "12d", 0.25, 0, 0.5], ["In", "16f", 0.1626, 0.1626, 0.1626]], "relaxed_in": "r²SCAN", "starting_structure": "a measured one from the Crystallography Open Database"}, "values": {"conductivity_W_per_m_K": null}, "ground_state": {"method": "r²SCAN", "program": "dft", "energy_above_hull_meV_per_atom": 12, "magnetic_order": "none"}, "notes_on_the_results": {"notes": ["The conductivity isn't settled, since in displacements as large as thermal motion's at 600 K the cubic forces are 31.9% of the harmonic ones, and we trust force constants of the lattice at rest only up to 30%. Its phonons' widths are on average 6.4% of their frequencies. The fitted force constants give no imaginary phonon.", "The solution itself came to 1.22 W/(m K), as a mean over directions. That and the figures below may be far off, and count as no values. In our tests, crystals that were too anharmonic mostly came out at 0.4 to 0.9 times their measured conductivities, but CuI at 4 times. The force constants were fitted to the forces in 34 randomly displaced supercells, without the long-range forces of Born charges, which need a gap.", "The heat capacity is 1.92 MJ/(m³ K). In displacements as large as classical thermal motion's, the cubic forces are 32% of the harmonic ones. The strongest bonds set that figure, which says little of a loosely held atom. Over all the modes, most of which carry little heat, the phonons' widths are on average 6.4% of their frequencies. Four-phonon collisions make 12% of the scattering of those that carry the heat.", "Half of the heat is carried by phonons below 29 cm⁻¹, and nine tenths below 72, in a spectrum that reaches 196. Half is carried by free paths of over 20 nm, in modes that hold 0.50% of the heat capacity. Half is carried by phonons that are faster than 1.9 km/s, and half by those that live longer than 11 ps. These medians follow whichever modes still carry the heat, so more scattering can raise them.", "By frequency, 21% of the heat is carried below 20 cm⁻¹, and from there, in steps of 10 cm⁻¹, the shares are 29, 16, 10, 7, 6, 3, 2 and 1%, with 4% above 100. By branch, counted from the lowest at each wavevector, the first 6 carry 22, 27, 27, 3, 1 and 0%, and the other 54 together 19%.", "These are the 8 modes with the largest shares of the heat on this mesh of 343 wavevectors, each with its number of equivalent wavevectors, its frequency, speed and lifetime, and their joint share: branch 3 at q = (1/7, 1/7, 0), ×12, 28 cm⁻¹, 3.8 km/s, 20 ps, 17.9%; branch 2 at q = (1/7, 1/7, 0), ×12, 16 cm⁻¹, 2.1 km/s, 36 ps, 10.3%; branch 1 at q = (1/7, 1/7, 0), ×12, 14 cm⁻¹, 1.9 km/s, 33 ps, 7.3%; branch 3 at q = (2/7, 1/7, 1/7), ×24, 46 cm⁻¹, 3.0 km/s, 5.2 ps, 4.4%; branch 2 at q = (2/7, 1/7, 1/7), ×24, 25 cm⁻¹, 1.9 km/s, 12 ps, 4.1%; branch 3 at q = (2/7, 0, 0), ×6, 40 cm⁻¹, 3.7 km/s, 11 ps, 4.0%; branch 1 at q = (2/7, 1/7, 1/7), ×24, 24 cm⁻¹, 1.8 km/s, 13 ps, 3.8%; branch 2 at q = (3/7, 2/7, 1/7), ×48, 37 cm⁻¹, 1.7 km/s, 6.0 ps, 2.6%. The modes nearest Γ also stand for the longer waves that the mesh misses, so their shares, and those of the lowest frequencies, depend on the mesh.", "It would be 11% higher without four-phonon scattering, the same with one isotope of each element, and the same by relaxation times. Tunnelling between modes gives 20% of it, or 0.25 W/(m K), which is left out of the shares of the heat above. Tunnelling isn't calculated again for any figure in grains, with one isotope or without four-phonon scattering. Our own correction for the longest sound waves, which phono3py's mesh samples poorly, gives 15% of the conductivity. In grains of 100 nm, whose walls scatter every phonon, it is 0.97 W/(m K), or 80% as much.", "At 600 K its phonons are strongly damped. Heat then also shifts their frequencies, which is left out, and can change the value by a third or more.", "A separate calculation of its harmonic spectrum, by frozen waves, found no imaginary mode at its own wavevectors."]}, "run_times": {"this_property": ["Drawing of randomly displaced supercells: 1 s on 4 vCPUs (AMD EPYC).", "r²SCAN single point, 38 runs: from 30 s (60 atoms, 18 k-points) to 4.2 min (100 atoms, 36 k-points) on 16 vCPUs, summing to 49 min.", "phono3py and FourPhonon, phonon Boltzmann transport with three-phonon scattering and randomly sampled four-phonon processes, after a fit of force constants to given forces (20 atoms, 343 three-phonon q-points): 84 s on 16 vCPUs (AMD EPYC).", "Together these used 14 vCPU-hours."]}}